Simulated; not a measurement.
{"formula": "RbPt2F11", "space_group": "Ibam", "property": "electric field gradients and quadrupole couplings", "method": {"name": "r²SCAN", "program": "dft", "known_error": "In our tests on 74 crystals, none a known magnet or with a U, 83 quadrupole couplings lay typically 10% from the measured ones, but small ones can be far off, and in four salts with nearly degenerate d orbitals Fe's Mössbauer splittings were mostly 1.6 to 3 times too large."}, "notes": ["The gradients are for atoms at rest. Vzz is the tensor's principal value of largest size. A coupling is the size of eQVzz/h, for the isotope's tabulated quadrupole moment Q (Stone, IAEA, INDC(NDS)-0833, 2021). A site's number counts its element's sites in the structure's order.", "Spin–orbit coupling is left out, which can move the gradients at and beside Pt. In our tests it moved some heavy elements' by next to nothing, and Bi's in Bi₂Se₃ by over half.", "The gradients are those of the magnetic state, whose order, uneven filling of the orbitals or slight distortion can give a site a gradient or an asymmetry that the structure's symmetry forbids. Where it makes a site's atoms differ, the largest is given. An NQR line leaves out the hyperfine field of that order, which would split it.", "The remaining notes are on the crystal's structure and ground state.", "The magnetic orders were compared without spin–orbit coupling, which is strong on Pt, and can change which is lowest.", "r²SCAN can choose the wrong magnetic order, or give one to a crystal that really has none."], "caution": "The crystal's structure or ground state is in some doubt; see the notes after the results.", "values": {"sites": {"Rb": {"Vzz_1e21_V_per_m2": -2.71, "asymmetry": 0.7, "Vzz_axis": "along b", "isotope": "87Rb", "quadrupole_coupling_size_MHz": 8.76, "highest_NQR_line_MHz": 4.72}, "Pt": {"Vzz_1e21_V_per_m2": null}, "F1": {"Vzz_1e21_V_per_m2": 28.2, "asymmetry": 0.01}, "F2": {"Vzz_1e21_V_per_m2": 32.0, "asymmetry": 0.03}, "F3": {"Vzz_1e21_V_per_m2": 21.0, "asymmetry": 0.51}, "F4": {"Vzz_1e21_V_per_m2": 21.3, "asymmetry": 0.5}}}, "structure": {"cell": {"a": 9.185, "b": 9.949, "c": 10.975}, "sites": [["Rb", "4a", 0, 0, 0.25], ["Pt", "8j", 0.1211, 0.3313, 0], ["F", "4d", 0.5, 0, 0], ["F", "8j", 0.2707, 0.6709, 0], ["F", "16k", 0.0019, 0.2567, 0.1212], ["F", "16k", 0.241, 0.4065, 0.121]], "relaxed_in": "r²SCAN", "starting_structure": "a calculated one from the Alexandria database"}, "ground_state": {"method": "r²SCAN", "program": "dft", "energy_above_hull_meV_per_atom": 4, "magnetic_order": "antiferromagnetic", "kind_of_order_is_decided_in_this_method": false}, "notes_on_the_results": {"notes": ["In 10²¹ V/m², Vzz comes out as −16.6 (asymmetry 0.08) at Pt. That isn't given as a value, since it's what is left of large parts that cancel, on which our codes have disagreed.", "The remaining notes are on the crystal's structure and ground state.", "The crystal's relaxation moved far from the starting structure.", "The magnetic order is undecided, since the lowest states are too close to rank with confidence.", "The gap depends on the order: in r²SCAN and on the same k-points, another state, with a net moment of 2.0 μB per formula unit, has a gap that is 0.15 eV narrower.", "Without a U, the gap in r²SCAN of a compound with moments on an open d shell can be several times too narrow."]}, "run_times": {"this_property": ["r²SCAN single point with electric field gradients (28 atoms, 96 k-points, spin-polarised): 3.2 min on 16 vCPUs (Intel Xeon)."]}}